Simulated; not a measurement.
{"series": "Wet etching by water, with 4 further water molecules: SiF₃ bound to another Si through O", "what_changes": "the group that leaves", "about": "These values are gathered from the members' own records, and the series may have further members that aren't given here. A pair of members is compared in the methods that have both. The methods disagree on it if two put it in opposite orders, each by more than any stated margin, and it's otherwise too close to tell if one is within that margin. Signs are counted likewise. A percentage is null where the mean size is within the margin. Agreement between methods doesn't show that they're right.", "quantities": [{"quantity": "the free-energy barrier at 25 °C, in kJ/mol, as the largest rise from the separate reactants, their complex or an intermediate", "methods_and_checks": ["Each cluster is a free molecule, whose name gives the bond that breaks after a dash, or as atoms 1 and 2 of its SMILES, and one step's rate isn't a film's etch rate. The functionals' values are def2-TZVPD single points by PySCF 2.15.1, in SMD water unless another continuum is named, on B3LYP-D4's structures, which a learned potential proposed, and with B3LYP-D4's vibrations. Any CCSD(T) is Psi4 1.11's DLPNO, with MP2's correction to the basis limit and ωB97M-V's solvation. The separate reactants are the cluster alone, and the etchant with its waters, each at 1 mol/L but for water, which is pure. Every method's barrier is along the path whose top is the lowest found by ωB97M-V, though it may start from a minimum beside that path, and every method's highest free energy is on that same path, which needn't be the lowest by the other methods. These calculations missed their check against measurements. ωB97M-V's barriers are 13 kJ/mol (17%) off on average for molecules in water, and order 49 of 53 clearly different pairs rightly, but its differences are about as far off as the measured ones are large. Against films' etch rates it's 27 kJ/mol (30%) off for Si, Ge and their compounds, and 44 (54%) too low for metals' oxides. It orders only 24 of 35 clear pairs of films rightly, and wrongly makes nitride faster than silica in dilute HF, and Ge slower than Si in H₂O₂."], "members": [{"member": "SiF₃–OSiH₃", "note": "Associative.", "ωB97M-V": 32.4, "PBE0-D3(BJ)": 36.6, "r²SCAN-D4": 30.5, "LC-ωPBE-D3(BJ)": 38.3, "CCSD(T)": 40.8, "ωB97M-V in C-PCM": 39.6}, {"member": "SiF₃–OSi(OH)₃", "note": "Associative. Its record lists a doubt.", "ωB97M-V": 35.1, "PBE0-D3(BJ)": 39.7, "r²SCAN-D4": 38.8, "LC-ωPBE-D3(BJ)": 40.2, "ωB97M-V in C-PCM": 40.8}], "agreement": {"margin": 4.0, "all methods": {"on_each_member's_sign": {"agree": 2, "disagree": 0}, "on_each_pair's_order": {"agree": 0, "disagree": 0, "too_close_to_tell": 1}}, "PBE0-D3(BJ) against ωB97M-V": {"on_each_member's_sign": {"agree": 2, "disagree": 0}, "on_each_pair's_order": {"agree": 0, "disagree": 0, "too_close_to_tell": 1}, "mean_difference": 4.4, "mean_absolute_difference_as_percent_of_the_mean_size": 13.0, "mean_absolute_difference_in_changes_between_members_as_percent_of_their_mean_size": null}, "r²SCAN-D4 against ωB97M-V": {"on_each_member's_sign": {"agree": 2, "disagree": 0}, "on_each_pair's_order": {"agree": 0, "disagree": 0, "too_close_to_tell": 1}, "mean_difference": 0.9, "mean_absolute_difference_as_percent_of_the_mean_size": 8.3, "mean_absolute_difference_in_changes_between_members_as_percent_of_their_mean_size": null}, "LC-ωPBE-D3(BJ) against ωB97M-V": {"on_each_member's_sign": {"agree": 2, "disagree": 0}, "on_each_pair's_order": {"agree": 0, "disagree": 0, "too_close_to_tell": 1}, "mean_difference": 5.5, "mean_absolute_difference_as_percent_of_the_mean_size": 16.3, "mean_absolute_difference_in_changes_between_members_as_percent_of_their_mean_size": null}, "ωB97M-V in C-PCM against ωB97M-V": {"on_each_member's_sign": {"agree": 2, "disagree": 0}, "on_each_pair's_order": {"agree": 0, "disagree": 0, "too_close_to_tell": 1}, "mean_difference": 6.45, "mean_absolute_difference_as_percent_of_the_mean_size": 19.1, "mean_absolute_difference_in_changes_between_members_as_percent_of_their_mean_size": null}}}, {"quantity": "the path's highest free energy above the separate reactants at 25 °C, in kJ/mol", "methods_and_checks": ["Each cluster is a free molecule, whose name gives the bond that breaks after a dash, or as atoms 1 and 2 of its SMILES, and one step's rate isn't a film's etch rate. The functionals' values are def2-TZVPD single points by PySCF 2.15.1, in SMD water unless another continuum is named, on B3LYP-D4's structures, which a learned potential proposed, and with B3LYP-D4's vibrations. Any CCSD(T) is Psi4 1.11's DLPNO, with MP2's correction to the basis limit and ωB97M-V's solvation. The separate reactants are the cluster alone, and the etchant with its waters, each at 1 mol/L but for water, which is pure. Every method's barrier is along the path whose top is the lowest found by ωB97M-V, though it may start from a minimum beside that path, and every method's highest free energy is on that same path, which needn't be the lowest by the other methods. These calculations missed their check against measurements. ωB97M-V's barriers are 13 kJ/mol (17%) off on average for molecules in water, and order 49 of 53 clearly different pairs rightly, but its differences are about as far off as the measured ones are large. Against films' etch rates it's 27 kJ/mol (30%) off for Si, Ge and their compounds, and 44 (54%) too low for metals' oxides. It orders only 24 of 35 clear pairs of films rightly, and wrongly makes nitride faster than silica in dilute HF, and Ge slower than Si in H₂O₂."], "members": [{"member": "SiF₃–OSiH₃", "ωB97M-V": 32.4, "PBE0-D3(BJ)": 36.6, "r²SCAN-D4": 29.0, "LC-ωPBE-D3(BJ)": 38.3, "CCSD(T)": 40.8, "ωB97M-V in C-PCM": 39.6}, {"member": "SiF₃–OSi(OH)₃", "ωB97M-V": 35.1, "PBE0-D3(BJ)": 38.4, "r²SCAN-D4": 30.2, "LC-ωPBE-D3(BJ)": 40.2, "ωB97M-V in C-PCM": 40.8}], "agreement": {"margin": 4.0, "all methods": {"on_each_member's_sign": {"agree": 2, "disagree": 0}, "on_each_pair's_order": {"agree": 0, "disagree": 0, "too_close_to_tell": 1}}, "PBE0-D3(BJ) against ωB97M-V": {"on_each_member's_sign": {"agree": 2, "disagree": 0}, "on_each_pair's_order": {"agree": 0, "disagree": 0, "too_close_to_tell": 1}, "mean_difference": 3.75, "mean_absolute_difference_as_percent_of_the_mean_size": 11.1, "mean_absolute_difference_in_changes_between_members_as_percent_of_their_mean_size": null}, "r²SCAN-D4 against ωB97M-V": {"on_each_member's_sign": {"agree": 2, "disagree": 0}, "on_each_pair's_order": {"agree": 0, "disagree": 0, "too_close_to_tell": 1}, "mean_difference": -4.15, "mean_absolute_difference_as_percent_of_the_mean_size": 12.3, "mean_absolute_difference_in_changes_between_members_as_percent_of_their_mean_size": null}, "LC-ωPBE-D3(BJ) against ωB97M-V": {"on_each_member's_sign": {"agree": 2, "disagree": 0}, "on_each_pair's_order": {"agree": 0, "disagree": 0, "too_close_to_tell": 1}, "mean_difference": 5.5, "mean_absolute_difference_as_percent_of_the_mean_size": 16.3, "mean_absolute_difference_in_changes_between_members_as_percent_of_their_mean_size": null}, "ωB97M-V in C-PCM against ωB97M-V": {"on_each_member's_sign": {"agree": 2, "disagree": 0}, "on_each_pair's_order": {"agree": 0, "disagree": 0, "too_close_to_tell": 1}, "mean_difference": 6.45, "mean_absolute_difference_as_percent_of_the_mean_size": 19.1, "mean_absolute_difference_in_changes_between_members_as_percent_of_their_mean_size": null}}}, {"quantity": "the free energy of the whole reaction with the neutral reagent, between separate molecules with no explicit water at 25 °C, in kJ/mol", "methods_and_checks": ["Each cluster is a free molecule, whose name gives the bond that breaks after a dash, or as atoms 1 and 2 of its SMILES, and one step's rate isn't a film's etch rate. The functionals' values are def2-TZVPD single points by PySCF 2.15.1, in SMD water unless another continuum is named, on B3LYP-D4's structures, which a learned potential proposed, and with B3LYP-D4's vibrations. Any CCSD(T) is Psi4 1.11's DLPNO, with MP2's correction to the basis limit and ωB97M-V's solvation. The separate reactants are the cluster alone, and the etchant with its waters, each at 1 mol/L but for water, which is pure.", "Against eight measured equilibria, ωB97M-V's net reactions are 28 kJ/mol (109%) too favourable for the four in which HF replaces a borate's OH, and 6 (47%) off on average for the rest."], "members": [{"member": "SiF₃–OSiH₃", "ωB97M-V": 1.5, "PBE0-D3(BJ)": 1.7, "r²SCAN-D4": 0.1, "LC-ωPBE-D3(BJ)": 3.7, "CCSD(T)": 4.0, "ωB97M-V in C-PCM": 2.2}, {"member": "SiF₃–OSi(OH)₃", "ωB97M-V": -0.7, "PBE0-D3(BJ)": -0.2, "r²SCAN-D4": -0.9, "LC-ωPBE-D3(BJ)": 1.0, "CCSD(T)": 1.4, "ωB97M-V in C-PCM": 0.6}], "agreement": {"margin": 4.0, "all methods": {"on_each_member's_sign": {"agree": 0, "disagree": 0, "too_close_to_tell": 2}, "on_each_pair's_order": {"agree": 0, "disagree": 0, "too_close_to_tell": 1}}, "PBE0-D3(BJ) against ωB97M-V": {"on_each_member's_sign": {"agree": 0, "disagree": 0, "too_close_to_tell": 2}, "on_each_pair's_order": {"agree": 0, "disagree": 0, "too_close_to_tell": 1}, "mean_difference": 0.35, "mean_absolute_difference_as_percent_of_the_mean_size": null, "mean_absolute_difference_in_changes_between_members_as_percent_of_their_mean_size": null}, "r²SCAN-D4 against ωB97M-V": {"on_each_member's_sign": {"agree": 0, "disagree": 0, "too_close_to_tell": 2}, "on_each_pair's_order": {"agree": 0, "disagree": 0, "too_close_to_tell": 1}, "mean_difference": -0.8, "mean_absolute_difference_as_percent_of_the_mean_size": null, "mean_absolute_difference_in_changes_between_members_as_percent_of_their_mean_size": null}, "LC-ωPBE-D3(BJ) against ωB97M-V": {"on_each_member's_sign": {"agree": 0, "disagree": 0, "too_close_to_tell": 2}, "on_each_pair's_order": {"agree": 0, "disagree": 0, "too_close_to_tell": 1}, "mean_difference": 1.95, "mean_absolute_difference_as_percent_of_the_mean_size": null, "mean_absolute_difference_in_changes_between_members_as_percent_of_their_mean_size": null}, "CCSD(T) against ωB97M-V": {"on_each_member's_sign": {"agree": 0, "disagree": 0, "too_close_to_tell": 2}, "on_each_pair's_order": {"agree": 0, "disagree": 0, "too_close_to_tell": 1}, "mean_difference": 2.3, "mean_absolute_difference_as_percent_of_the_mean_size": null, "mean_absolute_difference_in_changes_between_members_as_percent_of_their_mean_size": null}, "ωB97M-V in C-PCM against ωB97M-V": {"on_each_member's_sign": {"agree": 0, "disagree": 0, "too_close_to_tell": 2}, "on_each_pair's_order": {"agree": 0, "disagree": 0, "too_close_to_tell": 1}, "mean_difference": 1.0, "mean_absolute_difference_as_percent_of_the_mean_size": null, "mean_absolute_difference_in_changes_between_members_as_percent_of_their_mean_size": null}}}]}